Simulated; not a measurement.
{"property": "binding of a point defect to a dislocation", "host": "GaP", "host_structure": "zinc-blende", "dislocation": "perfect 60° dislocation", "burgers_vector": "1/2⟨110⟩, 3.86 Å long", "line": "⟨110⟩", "glide_plane": "{111}", "core": "Ga core", "form": "glide set, with a 5/7 ring and a single period (rings as seen along the line)", "defect": "B in place of Ga", "series": ["Substitutes for Ga, and its vacancy, at the perfect 60° dislocation (Ga core) in GaP, by defect", "B in place of Ga at the dislocations of GaP, by dislocation"], "definition": "The defect's energy in the perfect crystal less that at its best place found at the core, each over the same cell without it, so that a positive value means attraction. The defect is defined by the atoms added and removed, and may take any shape. The main value has the Fermi level at the middle of each method's own gap, and on each side the charge that HSE06 makes stable there, among those found. The cores' own bands keep their filling.", "cell": "A periodic cell of 576 atoms, 15.4 Å long along the line, has two straight dislocations of opposite sign. Each lies 19 Å from the nearest other, and the cell was strained to cancel its mean stress, except along the line. They were begun undissociated, and the cell is too small for widely split partials. The two cores are chemically unlike, and can carry opposite charges, which shifts each one's electrostatic potential. One dislocation takes the defect.", "method": "Plane-wave PAW DFT in our DFT code, at 0 K, with no vibrations or spin–orbit coupling. Every run has a cutoff of 330 eV (the middle of its fade, and below the program's default for many elements) and Gaussian smearing of 0.01 eV. r²SCAN relaxed the structures, at its own lattice. The values in HSE06 and a dielectric-dependent r²SCAN hybrid (10.7% exact exchange, which is 1/ε∞ in r²SCAN) are single points on those. Each supercell's energy follows our DFT code's search for lower electronic states, magnetic ones included. The reference is a perfect supercell of 576 atoms with the same length along the line. Forces are under 0.02 eV/Å, at the k-point (¼, ¼, ¼). Charged cells have Kumagai and Oba's correction, with r²SCAN's static permittivity (a mean of 11.4), and the two cells are aligned by the potential at the atoms farthest from the cores. A charge counts only where our own test finds its carriers bound to the defect, and not spread through the cell or along a core. A carrier that only a hybrid's own relaxation would trap is missed.", "search": "At the core the learned potential PET-MAD made 56 relaxations, from unlike sites and from random leaps. At each charge of the main search another learned potential relaxed 36 starts. DFT relaxed 23 structures: the lowest of those and some sites picked for their strain or bonding, and at other charges its own lowest and some with a bond opened. The perfect crystal was searched likewise, with 4 in DFT.", "known_errors": "This kind of calculation missed its small check against measurements. In Si, r²SCAN binds neutral O 44% and neutral B 90% more strongly than measured, and neutral Au 53% more weakly, though measurements average over sites. A weaker check of sites, mostly against images of nitride alloys, passed with 9 of 10: in eight cases in GaN, AlN and diamond (four from one experiment) r²SCAN puts the solute on the observed side of the core, as its size alone would, and in GaN it picks the dislocation that gathers more Al, but not the one that gathers more Mg. Binding energies in other hosts, and the charge levels, are unchecked. In 15 repeats, a cell with 1.8 times the atoms changed r²SCAN's binding by 0.025 eV (3%) on average, and by up to 0.08 eV (20%) for a charged dopant in GaAs. In 5, a longer line changed it by 0.016 eV (1%) on average. In 29 random cases, two searches from different seeds, one twice as wide and neither with exchanges of atoms, gave main values within 0.05 eV in 25. For a vacancy and an interstitial in SiC they differed by 0.6 and 0.7 eV (19 and 66%). In 6 cases the energy at some charge differed by over 0.1 eV, so the other charges and the levels are less sure. On 67 bindings in 14 semiconductors, r²SCAN in VASP differed by 0.024 eV (2%) on average, and at most by 0.18 eV (43%), for Cu in InP. That leaves out five in which VASP ended in another spin state, and those in which it gave no value. In 58 tests of r²SCAN, PBEsol and RPBE on small cells, these settings gave forces within 0.5% of those at 600 eV with the default cores.", "charge": {"at_the_core": 0, "in_the_perfect_crystal": 0}, "binding_energy_eV": {"r²SCAN": 0.86, "HSE06": 0.89, "dielectric-dependent r²SCAN hybrid": 0.89}, "agreement": "All find attraction. They span 0.03 eV, or 3% of their mean size.", "second_code": {"about": "r²SCAN single points on the same structures and k-points, in VASP at 520 eV with its own PAW files and from the same starting moments, with the charge 0 on both sides.", "binding_eV": {"VASP": 0.85, "our DFT code": 0.86}}, "by_charge": {"+2": {"r²SCAN at the core": "leaves holes in a band", "r²SCAN in the perfect crystal": "leaves holes in a band"}, "0": {"r²SCAN at the core": "4 P at 1.99–2.08 Å, 0.0 μB", "r²SCAN in the perfect crystal": "4 P at 2.07 Å, 0.0 μB", "binding_eV": {"r²SCAN": 0.86, "HSE06": 0.89}}, "−1": {"r²SCAN at the core": "4 P at 1.99–2.10 Å, 1.0 μB, but not stable while the clean core is neutral, so the core itself may hold these carriers", "r²SCAN in the perfect crystal": "not calculated"}, "−2": {"r²SCAN at the core": "4 P at 2.00–2.02 Å, 0.0 μB, but not stable while the clean core is neutral, so the core itself may hold these carriers", "r²SCAN in the perfect crystal": "leaves electrons in a band"}}, "charge_levels": {"about": "Transitions between the charges that count, in eV above the perfect crystal's valence edge, so with no shallow, hydrogen-like ones. HSE06 has only the charges that r²SCAN makes stable, or nearly so, in or near its gap, at the core or in the crystal. The core's are given only within the window in which the clean core stays neutral, as judged by the clean array's bands and by opening or forming a bond to trap two carriers, with like trials of one. Here it's narrowed by a deeper trap, which separate runs found by relaxing a guest's charged form without the guest.", "r²SCAN": {"crystal's_gap": 1.85, "in_the_perfect_crystal": "none found", "window": [0.22, 1.11], "at_the_core": "none found", "binding_eV_with_the_Fermi_level_at_the_window's_ends": [0.86, 0.86]}, "HSE06": {"crystal's_gap": 2.23, "in_the_perfect_crystal": "none found", "window": [0.28, 1.47], "at_the_core": "none found", "binding_eV_with_the_Fermi_level_at_the_window's_ends": [0.89, 0.89]}}, "by_place": {"about": "r²SCAN's binding at each unlike place that it relaxed, with the charge 0 there and in the perfect crystal.", "columns": ["x from the core's middle (Å)", "y", "the clean site's volume (% over the crystal's)", "nearest atoms", "binding (eV)"], "rows": [[1.6, 4.0, -6.6, "4 P at 1.99–2.08 Å", 0.86], [-1.6, 4.0, -6.7, "4 P at 2.00–2.05 Å", 0.7], [2.2, 0.9, 0.0, "3 P + 1 Ga at 2.01–2.14 Å", 0.49], [-0.3, 1.2, 18.7, "2 P + 1 Ga at 1.91–2.16 Å", 0.4], [-9.2, -8.9, 0.2, "4 P at 2.06–2.08 Å", -0.02, "between the dislocations"], [-1.6, 4.0, -6.7, "4 P at 1.99–2.03 Å", -0.37]]}, "structures_in_r²SCAN": {"about": "Of the main states. Atoms are given in Å from the guest, with z along the line, and at the core y normal to {111}. The crystal's nearest neighbours are 2.36 Å apart. A Löwdin charge depends on its basis, and suits only a comparison of the two places.", "clean_core": {"period_ang": 3.86, "in_7.71_ang_of_line": {"rings_of_3_4_5_or_7_atoms": {"5": 2, "7": 6}, "atoms_without_their_four_usual_neighbours": {"Ga bonded to 1 Ga and 2 P": 2, "Ga bonded to 1 Ga and 3 P": 2}}, "shortest_and_longest_bonds_ang": {"Ga–P": [2.28, 2.56], "Ga–Ga": [2.41, 2.41]}, "least_and_greatest_bond_angle_deg": [93, 143]}, "at_the_core": {"ang_from_the_core's_middle": 4.3, "side": "the extra half-plane's (compressed)", "clean_site's_Voronoi_volume_percent_over_the_crystal's": -6.6, "clean_site's_neighbours": {"P": 4}, "electron's_potential_energy_at_the_clean_site_over_the_far_atoms'_eV": 0.19, "nearest_atoms": "4 P at 1.99–2.08 Å", "ang_off_its_site": 0.06, "host_atoms_that_moved_over_0.3_bonds": 0, "Lowdin_charge_e": -0.44, "moment_added_to_the_cell_muB": 0.0, "atoms": ["B 0.00 0.00 0.00", "P -1.87 -0.69 0.08", "P 0.02 2.00 0.01", "P 0.92 -0.73 1.62", "P 0.89 -0.73 -1.73", "Ga -1.76 -2.88 0.90", "Ga 0.51 -3.06 1.64", "Ga 3.17 -0.15 1.71", "Ga -3.14 -0.04 -1.77", "Ga 2.20 2.88 -0.08", "Ga -1.04 2.95 -1.84", "Ga -1.04 2.95 1.92", "Ga 0.46 -3.03 -2.09", "Ga 0.04 0.00 3.74", "Ga -3.15 -0.05 2.02", "Ga 3.14 -0.16 -2.04", "Ga 0.03 0.00 -3.80"]}, "in_the_perfect_crystal": {"nearest_atoms": "4 P at 2.07 Å", "ang_off_its_site": 0.0, "host_atoms_that_moved_over_0.3_bonds": 0, "Lowdin_charge_e": -0.39, "moment_added_to_the_cell_muB": 0.0, "relaxation_volume_from_the_cell's_pressure_ang3": -20.5, "atoms": ["B 0.00 0.00 0.00", "P 0.00 2.07 0.00", "P -1.95 -0.69 0.00", "P 0.98 -0.69 1.69", "P 0.98 -0.69 -1.70", "Ga -1.09 3.07 1.89", "Ga -1.09 3.07 -1.89", "Ga -3.25 0.00 1.89", "Ga -3.25 0.00 -1.89", "Ga 2.18 3.07 0.00", "Ga -2.17 -3.08 0.00", "Ga 3.26 0.00 1.88", "Ga 1.08 -3.08 -1.88", "Ga 3.26 0.00 -1.88", "Ga 1.08 -3.08 1.88", "Ga -0.01 0.00 3.78", "Ga -0.01 0.00 -3.78"]}}, "run_times": ["r²SCAN relaxation of the host alone in the dipole's cell, with a search for lower electronic states, in our DFT code (576 atoms): 45 s on one H100.", "a search of a defect's sites and shapes, with the learned potential PET-MAD, 2 runs (576 atoms): 188 to 324 s each on 16 vCPUs (AMD EPYC, AMD EPYC 9755).", "r²SCAN relaxation of the defect in the dipole's cell, with a search for lower electronic states, in our DFT code, 23 runs (576 atoms): 44 to 123 s each on one H100.", "relaxations with a learned potential, and not DFT, 7 runs (576 atoms): 4 to 12 s each on one shared H100.", "r²SCAN relaxation of the host after the guest has left, in the dipole's cell, with a search for lower electronic states, in our DFT code, 3 runs (576 atoms): 46 to 57 s each on one H100.", "HSE06 single point of the defect in the dipole's cell, with a search for lower electronic states, in our DFT code, 3 runs (576 atoms): 88 to 99 s each on one H100.", "HSE06 single point of the host alone in the dipole's cell, with a search for lower electronic states, in our DFT code (576 atoms): 85 s on one H100.", "r²SCAN relaxation of carriers that the clean core traps, in the dipole's cell, with a search for lower electronic states, in our DFT code, 6 runs (576 atoms): 64 to 160 s each on one H100.", "HSE06 single point of carriers that the clean core traps, in the dipole's cell, with a search for lower electronic states, in our DFT code, 2 runs (576 atoms): 90 to 91 s each on one H100.", "dielectric-dependent r²SCAN hybrid single point of the defect in the dipole's cell, with a search for lower electronic states, in our DFT code (576 atoms): 117 s on one H100.", "dielectric-dependent r²SCAN hybrid single point of the host alone in the dipole's cell, with a search for lower electronic states, in our DFT code (576 atoms): 116 s on one H100.", "r²SCAN relaxation of the host alone in the perfect supercell, with a search for lower electronic states, in our DFT code (576 atoms): 35 s on one H200.", "r²SCAN relaxation of the defect in the perfect supercell, with a search for lower electronic states, in our DFT code, 4 runs (576 atoms): 42 to 54 s each on one H100.", "HSE06 single point of the defect in the perfect supercell, with a search for lower electronic states, in our DFT code (576 atoms): 89 s on one H100.", "HSE06 single point of the host alone in the perfect supercell, with a search for lower electronic states, in our DFT code (576 atoms): 79 s on one H200.", "dielectric-dependent r²SCAN hybrid single point of the defect in the perfect supercell, with a search for lower electronic states, in our DFT code (576 atoms): 122 s on one H100.", "dielectric-dependent r²SCAN hybrid single point of the host alone in the perfect supercell, with a search for lower electronic states, in our DFT code (576 atoms): 112 s on one H200."]}